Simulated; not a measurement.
{"formula": "C9H17NO2", "space_group": "P-1", "property": "relaxed structure and formation energy", "method": {"name": "r²SCAN+rVV10", "program": "dft", "known_error": "On molecular and organic crystals with hydrogen in our tests, none with a Hubbard U, it put 14 formation energies 0.1 eV per atom below their measured enthalpies, and made volumes 5% too small, on average. Its competing phases and elements may have used any of our builds. Put on one zero, their energies agreed within 0.13 meV per atom in nine of ten, but about one magnetic run in fifty ended in another state."}, "notes": ["The hull is built from a list of measured and predicted phases of these elements, in the same method. Most of those were relaxed by a learned potential and then loosely by DFT, which in a few left the potential's cell as it was.", "The formation energy leaves out zero-point energy, which matters with so much hydrogen, and in our tests those of compounds rich in N–H bonds lay 0.06 to 0.19 eV per atom below their measured enthalpies.", "The cohesive energy is relative to free atoms, and not to free molecules.", "An organic compound can lie far above the hull and still keep, since its bonds change only over high barriers.", "The groups are judged by their atoms' distances, and leave out bonds to metals.", "A label such as C1 counts that element's sites, in the structure's order.", "The formation energy is relative to graphite, H₂ molecules, O₂ molecules and N₂ molecules.", "Our list of phases has no other structure of this formula, so none was compared.", "In a crystal of molecules, the gap in r²SCAN+rVV10 was typically 35 to 45% narrower than by G₀W₀ in our tests."], "structure": {"cell": {"a": 6.587, "b": 7.08, "c": 10.818, "alpha": 79.96, "beta": 73.98, "gamma": 71.24}, "sites": [["C", "2i", 0.0279, 0.1439, 0.3033], ["C", "2i", 0.0909, 0.7419, 0.5762], ["C", "2i", 0.115, 0.9464, 0.7451], ["C", "2i", 0.1646, 0.5133, 0.6014], ["C", "2i", 0.2778, 0.4577, 0.8183], ["C", "2i", 0.3428, 0.8111, 0.7571], ["C", "2i", 0.3468, 0.4181, 0.6746], ["C", "2i", 0.356, 0.6217, 0.8503], ["C", "2i", 0.3718, 0.2668, 0.8974], ["H", "2i", -0.0198, 0.7788, 0.5109], ["H", "2i", 0.0238, 1.0072, 0.8374], ["H", "2i", 0.0196, 0.4633, 0.6539], ["H", "2i", 0.1006, 0.2419, 0.2263], ["H", "2i", 0.0657, 0.2351, 0.9895], ["H", "2i", 0.098, 0.498, 0.8506], ["H", "2i", 0.1399, 0.0766, 0.6779], ["H", "2i", 0.168, 0.0199, 0.3238], ["H", "2i", 0.2328, 0.7948, 0.522], ["H", "2i", 0.2198, 0.4498, 0.5082], ["H", "2i", 0.296, 0.0462, 0.0302], ["H", "2i", 0.309, 0.716, 0.0232], ["H", "2i", 0.3969, 0.256, 0.6688], ["H", "2i", 0.4265, 0.8988, 0.7885], ["H", "2i", 0.4449, 0.7674, 0.662], ["H", "2i", 0.4946, 0.4649, 0.6264], ["H", "2i", 0.4694, 0.4453, 0.148], ["O", "2i", 0.2302, 0.6632, 0.9788], ["O", "2i", 0.4234, 0.8027, 0.1159], ["N", "2i", 0.2327, 0.1759, 0.9772]], "relaxed_in": "r²SCAN+rVV10", "before_relaxation": {"source": "a measured one from the Crystallography Open Database", "space_group": "P-1", "cell": {"a": 6.76, "b": 7.314, "c": 11.217, "alpha": 79.22, "beta": 74.12, "gamma": 69.45}, "sites": [["C", "2i", 0.0213, 0.155, 0.3062], ["C", "2i", 0.0987, 0.7268, 0.582], ["C", "2i", 0.1151, 0.9324, 0.7405], ["C", "2i", 0.1742, 0.5036, 0.6118], ["C", "2i", 0.2792, 0.4575, 0.8228], ["C", "2i", 0.3369, 0.7998, 0.7573], ["C", "2i", 0.349, 0.4126, 0.6853], ["C", "2i", 0.3528, 0.6177, 0.8497], ["C", "2i", 0.3714, 0.2706, 0.9022], ["H", "2i", 0.0043, 0.7602, 0.5244], ["H", "2i", 0.0323, 0.981, 0.82], ["H", "2i", 0.0482, 0.4653, 0.6575], ["H", "2i", 0.0784, 0.2394, 0.2383], ["H", "2i", 0.1003, 0.2314, 0.9755], ["H", "2i", 0.1206, 0.4968, 0.8481], ["H", "2i", 0.134, 0.0447, 0.6828], ["H", "2i", 0.1439, 0.0489, 0.3286], ["H", "2i", 0.2246, 0.7673, 0.5396], ["H", "2i", 0.2258, 0.4456, 0.5335], ["H", "2i", 0.2848, 0.0736, 0.0175], ["H", "2i", 0.3037, 0.6932, 0.0089], ["H", "2i", 0.3979, 0.2714, 0.6834], ["H", "2i", 0.4059, 0.8785, 0.7817], ["H", "2i", 0.422, 0.7578, 0.6765], ["H", "2i", 0.4715, 0.4585, 0.6441], ["H", "2i", 0.4946, 0.4419, 0.1459], ["O", "2i", 0.2301, 0.6642, 0.9728], ["O", "2i", 0.4304, 0.7974, 0.1032], ["N", "2i", 0.2368, 0.1817, 0.9732]]}}, "values": {"formation_energy_eV_per_atom": -0.296, "energy_above_hull_meV_per_atom": 89, "cohesive_energy_eV_per_atom": 4.42, "band_gap_eV": 5.4, "gap_is_direct": false, "least_direct_gap_eV": 5.46, "density_g_per_cm3": 1.24, "volume_Å3_per_atom": 7.88, "magnetic_order": "none", "covalent_groups_of_non_metals_per_formula_unit": {"C9H17NO2": 1}, "dimensions_of_bonding": 0, "is_polar": false, "nearest_neighbours_Å": {"H–O": 0.98, "H–N": 1.02, "C–H": 1.09, "C–O": 1.25}, "neighbours": {"C1, C2, C3, C4, C6 and C7": "2 H at 1.09 to 1.10 Å (105 to 106° apart) and 2 C at 1.52 to 1.54 Å (C–C–C 114 to 118°)", "C5": "1 H at 1.09 Å and 3 C (1 at 1.51 and 2 at 1.54 Å)", "C8": "1 H at 1.10 Å, 1 O at 1.43 Å and 2 C at 1.52 and 1.54 Å", "C9": "1 O at 1.25 Å, 1 N at 1.32 Å (O–C–N 122°) and 1 C at 1.51 Å", "H1, H2, H3, H4, H6, H7, H8, H9, H10, H13, H14, H15, H16 and H17": "1 C at 1.09 to 1.10 Å", "H5 and H11": "1 N at 1.02 Å, facing 1 O at 1.80 to 1.87 Å (N–H···O 176 to 177°)", "H12": "1 O at 0.98 Å, facing 1 O at 1.70 Å (O–H···O 173°)", "O1": "1 H at 0.98 Å and 1 C at 1.43 Å", "O2": "1 C at 1.25 Å", "N": "2 H at 1.02 Å (120° apart) and 1 C at 1.32 Å"}, "lowest_mixture_of_other_formulas": [{"formula": "CH4", "space_group": "I-43m", "share_of_atoms": 0.431, "formation_energy_eV_per_atom": -0.258, "structure_is_from": "the Materials Project"}, {"formula": "NH3·H2O", "space_group": "Pbca", "share_of_atoms": 0.241, "formation_energy_eV_per_atom": -0.675}, {"formula": "C", "share_of_atoms": 0.224}, {"formula": "H2O", "space_group": "R-3", "share_of_atoms": 0.103, "formation_energy_eV_per_atom": -1.067, "structure_is_from": "the Materials Project"}], "energy_above_that_mixture_meV_per_atom": 89}, "measured": ["Measured at an unlisted temperature: a = 6.760 Å, b = 7.314 Å, c = 11.217 Å, α = 79.22°, β = 74.12° and γ = 69.45° (Acta Crystallographica B, 2002; COD 2103430). The relaxed volume is 8.0% smaller. In the measured cell, the relaxed fractional coordinates put every atom but H within 0.15 Å of its measured place, and every H within 0.30 Å. A measured place of H is often rough, above all where it was found with X-rays, which hardly see H and put it too near the atom that it is bonded to."], "notes_on_the_results": {"notes": ["DFT reaches this structure both by itself and after a learned potential has taken the relaxation's first steps. No distortion of lower symmetry was looked for, except any that an order of spins or orbitals brings, so the crystal may be unstable against one.", "Its volume ends 8% smaller than in the measured structure from which it began. The calculation leaves out thermal and zero-point expansion.", "The strongest bonds, judged by their lengths, form separate C₉H₁₇O₂N groups, and the shortest contact between those is H–O at 1.70 Å. Between atoms other than H it is O–O at 2.67 Å.", "No moments survive from a start with parallel spins.", "The band gap is indirect, from the zone-boundary point k = (0, 0.5, 0) to the zone-boundary point k = (0.5, 0, 0). The least direct gap lies at a point near k = (0.14, −0.3, 0.39). Here k is in the reciprocal axes of the conventional cell."]}, "run_times": {"relaxation_and_ground_state": ["The learned potential PET-MAD, first guess at the structure, which DFT may not use (58 atoms): 4.1 min on 4 vCPUs (AMD EPYC).", "r²SCAN+rVV10 single point, 2 runs (58 atoms, 24 k-points, spin-polarised): 12 to 13 s each on 16 vCPUs (AMD EPYC).", "r²SCAN+rVV10 relaxation, 4 runs (58 atoms): from 9 s (24 k-points, 2 steps) to 35 s (24 k-points, 15 steps) on 16 vCPUs (AMD EPYC), summing to 86 s.", "r²SCAN+rVV10 single point with band energies, 2 runs (58 atoms, 24 k-points): 13 s (bands at 67 k-points) and 14 s (bands at 113 k-points) on 16 vCPUs (AMD EPYC).", "Together these used 53 vCPU-minutes."]}}